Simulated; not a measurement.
{"material": "amorphous Ta₅₁Zr₄₉ oxide", "family": "optical oxide films and glasses", "design": {"base": "Ta", "second": "Zr", "second_percent": 49, "third": null, "third_percent": 0, "fourth": null, "fourth_percent": 0}, "nominal_atomic_percent": {"O": 69.28, "Ta": 15.67, "Zr": 15.05}, "method": "One cell of this glass, which learned potentials quenched from the melt and DFT then relaxed. One cell's values scatter about the glass's. Springs kept the hot anions from pairing. So fast a quench leaves more disorder than a real glass has, and the composition may really crystallise or unmix. VASP then calculated the cells in r²SCAN+rVV10 at one k-point, without spin. A cell counts as relaxed if no force is over 0.15 eV/Å. A learned potential proposes how the ions follow a strain or a field, and directions in which it slides are pinned. That can leave one cell's modulus a fifth too high. The moduli are Voigt's averages, an upper bound. Neighbours are counted within 1.32 times the cation's usual distance to its three nearest anions, and their means are over the cations. The mean bond length averages each kind of bond's median. The formation energy is from the elements' crystals and molecules, whose runs had their own cutoff and k-meshes, with no correction. The electrons' responses are plain r²SCAN's. The spectrum is of independent electrons on a finer mesh, with the empty bands raised by HSE06's shift. Tauc's line is fitted where α is 30,000 to 200,000 per cm, and no gap is given where it ends well below the cells' lowest transitions. The index is at 633 nm, from ε∞ in a finite field, with that spectrum's dispersion.", "check_against_measurements": {"summary": "Against measurements on dense films and bulk glasses of oxides and oxynitrides, this method's mean error, and its root-mean-square error in a change, were: density 1% low and 5% (45 cases); Young's modulus 18% low and 21% (29 cases); index 1% high and 3% (34 cases); dielectric constant κ 3% low and 37% (76 cases); Tauc gap 13% low and 23% (31 cases, and 1 with no value). Over amorphous materials of all sorts, they were 1% high and 2% for 50 bond lengths, and 1% high and 13% for 53 coordination numbers. No formation energy or thermal conductivity was compared.", "properties": {"density": {"bar": "met", "least_change_taken_as_resolved": "12%"}, "Young's modulus": {"bar": "missed, with an error in a change of 21% (23% among films), against a bar of 11% and 64% for predicting no change", "least_change_taken_as_resolved": "26%"}, "refractive index": {"bar": "missed, with an error in a change of 4.1% among films, against a bar of 3.5% and 19% for predicting no change", "least_change_taken_as_resolved": "7%"}, "dielectric constant κ": {"bar": "missed, with an error in a change of 37% (45% among films), against a bar of 15% and 90% for predicting no change", "least_change_taken_as_resolved": "57%"}, "Tauc gap": {"bar": "missed, with an error in a change of 23%, against a bar of 9% and 39% for predicting no change", "least_change_taken_as_resolved": "26%"}, "mean bond length": {"bar": "missed, with an error in a change of 2.7% among films, against a bar of 2% and 22% for predicting no change", "least_change_taken_as_resolved": "4%"}, "mean coordination number": {"bar": "missed, with an error in a change of 13% (15% among films), against a bar of 10% and 69% for predicting no change", "least_change_taken_as_resolved": "17%"}}}, "known_limit": "In the comparison with measurements, five of nine films with much La or Zr had a calculated κ of 1.6 to 1.8 times the measured one, though two of LaLuO₃ had a third too little. So a rise in κ that comes from adding either may not be real.", "atoms_in_the_cell": {"O": 70, "Ta": 16, "Zr": 15}, "density_g_per_cm3": 6.778, "youngs_modulus_gpa": 112.281, "mean_coordination": 6.258, "mean_bond_length_angstrom": 2.055, "formation_energy_ev_per_atom": -3.311, "static_dielectric_constant": 20.674, "refractive_index": 2.152, "tauc_gap_ev": 4.67, "bulk_modulus_gpa": 98.184, "shear_modulus_gpa": 42.875, "electronic_dielectric_constant": 4.453, "hse06_gap_between_levels_at_gamma_ev": 4.707, "failures": [], "structure_from_the_learned_potential": {"cubic_cell_side_angstrom": 11.038, "positions_angstrom": {"O": [[6.981, 7.121, 4.985], [7.404, 3.792, 8.049], [10.643, 6.211, 7.346], [3.539, 10.025, 3.285], [2.14, 0.558, 1.665], [9.688, 3.28, 3.8], [10.247, 7.769, 1.445], [8.007, 2.228, 0.917], [10.951, 6.395, 4.704], [5.421, 4.53, 9.736], [3.336, 2.008, 3.357], [6.439, 10.161, 4.642], [5.038, 7.661, 3.256], [10.735, 0.049, 7.303], [2.291, 9.217, 7.768], [1.603, 9.78, 10.658], [3.241, 1.9, 10.554], [8.775, 1.468, 9.229], [3.837, 3.238, 5.319], [6.539, 5.744, 1.256], [1.708, 1.412, 5.757], [1.165, 3.859, 4.36], [5.155, 6.068, 7.158], [1.132, 6.848, 10.72], [8.365, 4.483, 10.896], [0.281, 3.848, 6.63], [0.338, 1.398, 3.57], [10.539, 1.975, 1.138], [8.786, 8.753, 3.619], [5.281, 8.266, 0.437], [5.377, 2.735, 1.481], [4.28, 8.173, 5.7], [6.74, 6.742, 9.732], [1.688, 5.54, 2.65], [6.351, 2.0, 10.117], [8.938, 6.066, 2.937], [9.148, 8.313, 6.192], [9.286, 0.556, 4.663], [7.888, 8.218, 0.665], [8.231, 8.841, 8.868], [6.94, 10.506, 10.338], [2.389, 0.903, 8.054], [2.722, 3.603, 1.619], [1.691, 4.083, 10.297], [7.911, 10.944, 7.284], [8.106, 6.15, 7.713], [9.065, 2.679, 6.357], [8.75, 5.096, 5.421], [10.745, 5.007, 1.127], [7.89, 10.911, 1.858], [2.756, 3.36, 7.812], [10.52, 10.55, 2.216], [2.208, 6.573, 7.496], [4.484, 5.161, 3.023], [3.466, 6.126, 0.758], [9.591, 6.709, 9.926], [5.446, 8.827, 8.498], [3.04, 5.622, 5.021], [10.319, 3.865, 9.105], [10.885, 8.798, 8.626], [5.012, 1.668, 7.792], [6.267, 4.561, 4.851], [7.463, 2.267, 3.391], [4.931, 0.31, 1.213], [0.433, 1.469, 9.865], [3.848, 0.086, 5.737], [1.332, 9.982, 5.136], [3.341, 7.773, 9.614], [6.666, 2.096, 5.951], [9.804, 10.28, 10.827]], "Ta": [[1.444, 10.661, 6.866], [7.638, 3.29, 4.907], [8.781, 6.919, 4.756], [6.486, 8.637, 9.993], [2.998, 4.084, 3.622], [3.667, 1.807, 1.427], [1.578, 8.307, 9.608], [5.001, 6.795, 1.589], [4.627, 9.739, 4.71], [6.643, 0.793, 0.595], [1.687, 5.329, 0.701], [9.178, 9.224, 1.774], [9.509, 7.452, 8.256], [6.406, 5.424, 8.411], [1.988, 2.478, 9.341], [3.581, 2.015, 6.685]], "Zr": [[1.241, 5.566, 6.09], [8.284, 10.117, 5.415], [0.467, 0.191, 0.538], [10.756, 5.008, 3.203], [10.847, 2.308, 5.317], [2.019, 0.384, 3.803], [5.102, 6.182, 4.803], [9.252, 1.404, 2.69], [9.604, 2.801, 10.566], [9.376, 10.592, 8.864], [7.029, 1.718, 7.908], [9.465, 4.419, 7.446], [6.478, 3.819, 0.244], [3.841, 7.693, 7.677], [8.842, 6.335, 0.738]]}}, "structure_relaxed_by_dft": {"cubic_cell_side_angstrom": 10.966, "positions_angstrom": {"O": [[6.919, 7.12, 4.979], [7.264, 4.05, 8.014], [10.523, 6.345, 7.149], [3.227, 9.727, 3.247], [2.113, 0.464, 1.669], [9.575, 3.246, 3.851], [10.342, 7.709, 1.406], [8.099, 2.178, 0.841], [10.855, 6.322, 4.647], [5.438, 4.813, 9.8], [3.265, 1.918, 3.361], [6.289, 10.105, 4.471], [4.891, 7.666, 3.37], [10.58, 0.607, 7.049], [2.194, 8.93, 7.681], [1.333, 9.511, 10.514], [3.267, 1.713, 10.504], [8.836, 1.884, 9.095], [3.84, 3.186, 5.275], [6.262, 5.601, 1.453], [1.715, 1.331, 5.761], [1.11, 3.822, 4.478], [5.045, 5.838, 7.06], [1.156, 6.504, 10.616], [8.363, 4.524, 0.335], [0.173, 3.78, 6.819], [0.284, 1.386, 3.653], [10.62, 2.003, 1.123], [8.704, 8.725, 3.56], [5.374, 8.083, 0.479], [5.433, 2.561, 1.398], [4.27, 8.123, 5.848], [7.478, 6.558, 9.952], [1.634, 5.358, 2.608], [6.366, 2.045, 10.019], [8.876, 6.034, 2.933], [9.121, 8.493, 6.003], [9.107, 0.636, 4.628], [8.053, 8.177, 0.581], [8.201, 8.982, 8.744], [6.689, 10.38, 10.296], [2.447, 0.629, 7.978], [2.799, 3.477, 1.598], [1.444, 3.72, 10.216], [7.843, 0.098, 7.26], [8.053, 6.435, 7.571], [8.83, 2.74, 6.401], [8.655, 5.081, 5.427], [10.698, 4.817, 1.068], [7.892, 10.817, 1.797], [2.791, 3.125, 7.712], [10.525, 10.496, 2.191], [2.122, 6.309, 7.684], [4.31, 5.168, 3.087], [3.446, 5.944, 0.69], [10.239, 7.485, 9.541], [5.68, 7.702, 8.665], [2.949, 5.57, 5.078], [9.842, 4.705, 9.367], [10.826, 9.339, 8.037], [4.996, 1.44, 7.756], [6.252, 4.574, 4.625], [7.395, 2.232, 3.292], [4.95, 0.186, 1.359], [0.4, 1.285, 9.616], [3.813, 0.003, 5.485], [1.137, 9.85, 5.186], [3.177, 7.762, 9.642], [6.447, 2.19, 5.877], [9.678, 10.362, 10.694]], "Ta": [[1.221, 10.459, 6.922], [7.564, 3.275, 4.814], [8.708, 6.87, 4.607], [6.728, 8.451, 10.144], [2.922, 3.982, 3.664], [3.662, 1.635, 1.464], [1.343, 8.066, 9.418], [4.833, 6.69, 1.678], [4.536, 9.427, 4.502], [6.607, 0.826, 0.616], [1.741, 5.036, 0.664], [9.219, 9.152, 1.789], [9.408, 7.78, 7.804], [6.372, 5.718, 8.463], [2.066, 2.217, 9.195], [3.658, 1.788, 6.511]], "Zr": [[1.185, 5.444, 6.119], [8.051, 10.193, 5.365], [0.489, 0.17, 0.452], [10.636, 4.924, 3.194], [10.706, 2.158, 5.482], [1.942, 0.28, 3.848], [5.043, 6.107, 4.903], [9.244, 1.427, 2.64], [9.661, 3.065, 10.632], [9.394, 10.91, 8.753], [6.966, 1.933, 7.853], [9.297, 4.558, 7.42], [6.478, 3.884, 0.319], [3.743, 7.454, 7.757], [9.412, 6.344, 0.082]]}}, "run_times": ["melt and quench on the learned potential PET-MAD-S 1.6 (with VASP's single points, to correct its pressure), 6 runs (101 to 104 atoms): 6,889 to 23,918 s each on 4 vCPUs (AMD EPYC).", "r²SCAN+rVV10 relaxation in VASP, 6 runs (101 to 104 atoms): 391 to 1,819 s each on 16 vCPUs (AMD EPYC, Intel Xeon).", "r²SCAN response to a field in VASP, 4 runs (101 to 104 atoms): 2,574 to 5,003 s each on 16 vCPUs (AMD EPYC).", "r²SCAN+rVV10 force constants in VASP, 4 runs (101 to 104 atoms): 647 to 906 s each on 16 vCPUs (AMD EPYC).", "r²SCAN+rVV10 elastic constants in VASP, 6 runs (101 to 104 atoms): 787 to 1,692 s each on 16 vCPUs (AMD EPYC, Intel Xeon).", "HSE06 levels in VASP, 4 runs (101 to 104 atoms): 177 to 299 s each on 16 vCPUs (AMD EPYC, Intel Xeon).", "r²SCAN optical spectrum in VASP, 4 runs (101 to 104 atoms): 680 to 1,170 s each on 16 vCPUs (AMD EPYC)."]}